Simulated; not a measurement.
{"step": "CH3OH* + O* → CH3O* + OH*", "face": "W(110)", "about": "Part of a network of reactions for the thermal atomic layer deposition of W on itself. The slab was cut from the crystal at rev-vdW-DF2's lattice (a = 3.172 Å), and is 6.7 Å thick, with its lowest 50% of atoms held. In rev-vdW-DF2's tests of this slab with Cl, CO and an adatom, a finer k-mesh than the energies' moved an energy of adsorption by up to 0.04 eV (2.1%), a wider cell (where the site was the same) by 0.010 eV (0.5%), and more held layers by 0.02 eV (0.8%), where the percentages are of those energies' mean size.", "method": "Plane-wave PAW DFT in our DFT code. rev-vdW-DF2 made the structures and vibrations, from starts that learned potentials proposed, and r²SCAN+rVV10, optB88-vdW and RPBE are single points on those structures. optB88-vdW is close kin to rev-vdW-DF2, so their agreement shows little, and RPBE has no dispersion, so it binds large fragments too weakly. A star marks what is adsorbed. Each fragment is alone in its cell on a clean face, where a film that grows is crowded and rough. Energies are electronic, with no zero-point energy unless they say so. The slab is W64, with its lowest 32 atoms held, in a cell of 1.14 nm² by 25 Å, with a dipole correction. Its k-mesh is 3×3 for structures and 3×3 for energies, which are extrapolated from a Gaussian smearing of 0.2 eV. Each energy had a search for lower electronic states. rev-vdW-DF2's also tested for a magnet, and the other methods have spin only where it found one. Wavenumbers are with the slab held still, so by the reduced mass the stretch of a bond to one of its atoms is too low, by up to about half where that atom is much the lighter. Reactants and products are each at their lowest found, and apart, from runs that aren't among those timed here. Atoms count as bonded within 1.22 times the sum of their covalent radii plus 0.1 Å, and hollows of different stacking aren't told apart.", "search": "The learned potential PET-MAD began 18 scans and 40 guesses with the bonds half made, and refined the lowest, which it also tried at 24 other places. Another learned potential climbed from 32 copies of the lowest tops. DFT tried 4 of the lowest paths, and a lower one may exist. Moves between sites and conformers are taken to be faster than the step. One calculator jumped between all these structures, which is the likely cause of any warning on its trajectory's energy.", "known_errors": ["Against 15 barriers of small molecules on Ru, Rh, Ir and NiAl, derived from measurements (three are those of functionals that match molecular beams, one of them RPBE), the mean absolute error was 0.41 eV (46% of the mean size) in rev-vdW-DF2, 0.50 (55%) in r²SCAN+rVV10, 0.35 (39%) in optB88-vdW and 0.16 (18%) in RPBE. On average rev-vdW-DF2 put the 7 from the gas 0.56 eV (77%) too low, the 5 splittings on the surface 0.29 eV (31%) too low and the 3 recombinations 0.28 eV (22%) too high. In rev-vdW-DF2, 29 differences between them of over 0.2 eV (0.87 on average) were 58% off, and 86% had the right sign. So rev-vdW-DF2 missed our pass mark (0.2 eV and 25%, with differences under 50% off and 85% right in sign). RPBE met it. Trends between faces are barely tested. No measured case had a halogen, a precursor or a large ligand, or was on Mo or a silicide.", "A random 162 steps were searched again on PET-MAD alone, about three times as hard and from another seed. In rev-vdW-DF2 its top was over 0.1 eV lower (about 14% of a typical barrier) in 24, and that much higher in 11. Only 10 of the lower ones were converged saddles that lead to the products, and those were at most 0.5 eV lower.", "As a test of the program alone, VASP made r²SCAN+rVV10 single points on the same structures for 1099 steps of smaller fragments without spin. Its barriers differed from our DFT code's by a mean 0.004 eV (0.6% of their mean size), and by at most 0.03."], "outcome": "The top is a saddle that was converged on DFT's forces, with a negative curvature along its mode. DFT relaxations from its two sides gave the structures before and after it. Those could stop at 0.05 eV/Å, so either may be a shelf and no true minimum.", "top_above_the_reactants_eV": {"rev-vdW-DF2": 0.31, "r²SCAN+rVV10": 0.29, "optB88-vdW": 0.33, "RPBE": 0.52, "range": "0.23 eV, 63% of their mean size (0.04 eV without RPBE)"}, "reaction_energy_eV": {"rev-vdW-DF2": -0.19, "r²SCAN+rVV10": -0.26, "optB88-vdW": -0.19, "RPBE": 0.08, "range": "0.34 eV, 189% of their mean size (0.07 eV without RPBE)", "signs": "differ, but only by RPBE's"}, "rates": {"about": "By transition-state theory, at kT/h over the highest in free energy of the top and the two sides, with no tunnelling, diffusion or count of equivalent paths. Where two fragments meet, a constant is per site, and is to be multiplied by both coverages. The adsorbate's atoms vibrate harmonically on a rigid slab, with imaginary modes and those under 50 cm⁻¹ raised to that, which understates the entropy of what is loosely bound.", "°C": [200, 300, 400], "forward": {"rev-vdW-DF2_zero_point_change_to_the_top_eV": -0.12, "rev-vdW-DF2_prefactor_over_the_top_at_300_°C_per_s": "1.4e+12", "log10_rate_constant_per_s": {"rev-vdW-DF2": [10.1, 10.5, 10.7], "r²SCAN+rVV10": [10.3, 10.6, 10.8], "optB88-vdW": [9.9, 10.3, 10.5], "RPBE": [7.9, 8.6, 9.2], "range": [2.4, 2.0, 1.6], "range_without_RPBE": [0.4, 0.3, 0.3]}}, "backward": {"rev-vdW-DF2_zero_point_change_to_the_top_eV": -0.11, "rev-vdW-DF2_prefactor_over_the_top_at_300_°C_per_s": "6.8e+12", "log10_rate_constant_per_s": {"rev-vdW-DF2": [8.6, 9.4, 9.9], "r²SCAN+rVV10": [8.1, 8.9, 9.5], "optB88-vdW": [8.4, 9.2, 9.7], "RPBE": [9.3, 9.9, 10.3], "range": [1.2, 1.0, 0.8], "range_without_RPBE": [0.5, 0.5, 0.4]}}}, "in_rev-vdW-DF2": {"apart": {"CH3OH*": "O to 1 W", "O*": "O to 3 W", "CH3O*": "O to 3 W", "OH*": "O to 3 W"}, "along_the_path": {"before": {"eV_against_the_top_on_the_structures_mesh": -0.44, "parting_O5–H6_Å": 0.99, "forming_H6–O7_Å": 1.85, "bonded": "O to 1 W; O to 3 W"}, "top": {"eV_against_the_top_on_the_structures_mesh": 0.0, "parting_O5–H6_Å": 1.22, "forming_H6–O7_Å": 1.19, "bonded": "O to 2 W; O to 3 W"}, "after": {"eV_against_the_top_on_the_structures_mesh": -0.31, "parting_O5–H6_Å": 1.78, "forming_H6–O7_Å": 0.99, "bonded": "O to 2 W (×2)"}}, "at_the_top": {"bonds_to_the_slab_Å": {"O5–W(s)": [2.22, 2.34], "O7–W(s)": [2.08, 2.09, 2.42]}, "own_bonds_Å": {"C1–H2": 1.1, "C1–H3": 1.1, "C1–H4": 1.1, "C1–O5": 1.45, "O5–H6": 1.22, "H6–O7": 1.19}, "bader_charge_e": -1.2, "bader_charges_e": {"C1": 0.44, "H2": 0.03, "H3": 0.03, "H4": 0.04, "O5": -1.16, "H6": 0.62, "O7": -1.2}, "work_function_eV": {"clean": 5.02, "with_it": 4.41}, "d_band_centre_of_the_bonded_atoms_when_clean_eV": 0.0, "largest_move_of_a_slab_atom_Å": 0.13, "wavenumbers_cm-1": "744i 84 114 142 228 239 293 337 456 647 989 1127 1134 1196 1406 1420 1435 1550 2917 2999 3029", "structure_Å": "C1 0.00 0.00 3.04; H2 -0.93 0.11 3.62; H3 0.12 -1.05 2.72; H4 0.87 0.31 3.64; O5 -0.08 0.84 1.87; H6 -0.60 1.94 1.95; O7 -1.12 2.85 1.38; W(s) -1.57 0.87 0.07; W(s) 1.24 0.84 0.09; W(s) -2.53 3.55 0.03; W(s) 0.31 3.54 0.02"}}, "notes_on_the_results": {"doubts": ["The minimum just before the top, with the reactants side by side, lies 0.13 eV below them apart, so the barrier from there is that much higher."]}, "run_times": ["a search for a fragment's poses with the learned potential PET-MAD (70 atoms): 102 s on 16 vCPUs (Intel Xeon).", "a search for a step's saddles with the learned potential PET-MAD (71 atoms): 880 s on 16 vCPUs (Intel Xeon).", "rev-vdW-DF2 search for a saddle and its ends in our DFT code, with the learned potential PET-MAD choosing the steps, 2 runs (71 atoms): 1,085 to 1,634 s each on 16 vCPUs (AMD EPYC).", "rev-vdW-DF2 relaxation of a slab in our DFT code (64 atoms): 78 s on 16 vCPUs (Intel Xeon).", "rev-vdW-DF2 single point on a slab in our DFT code, with a search for lower electronic states, 3 runs (64 to 71 atoms): 122 to 606 s each on 16 vCPUs (AMD EPYC, Intel Xeon).", "r²SCAN+rVV10 single point on a slab in our DFT code, with a search for lower electronic states, 2 runs (64 to 71 atoms): 151 to 312 s each on 16 vCPUs (AMD EPYC, Intel Xeon).", "optB88-vdW single point on a slab in our DFT code, with a search for lower electronic states, 2 runs (64 to 71 atoms): 45 to 72 s each on 16 vCPUs (AMD EPYC).", "RPBE single point on a slab in our DFT code, with a search for lower electronic states, 2 runs (64 to 71 atoms): 29 to 44 s each on 16 vCPUs (AMD EPYC).", "searches for saddles and their ends with a learned potential, and not DFT (71 atoms): 18 s on one shared H100.", "rev-vdW-DF2 force constants of an adsorbate by finite differences in our DFT code, 2 runs (71 atoms): 632 to 952 s each on 16 vCPUs (AMD EPYC)."]}